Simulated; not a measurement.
{"material": "amorphous Ga₀.₇Ba₀.₃O₁.₃₅ on GaN", "family": "amorphous insulators on GaN and silicon carbide", "design": {"channel": "GaN", "host": "Ga", "guest": "Ba", "share": 0.3, "nitrogen": 0}, "what": "one cell of amorphous Ga₀.₇Ba₀.₃O₁.₃₅", "formula": "Ba14Ga34O65", "method": "Quenched from the melt with the learned potential PET-MAD, which also gave the vibrations, and relaxed with its cell in r²SCAN (our DFT code). The gap with vibrations is from one snapshot, so its difference from the gap at rest is noisy. A gap is at Γ. It passes over one filled level for every 20 anions, and up to as many empty ones that are spread over fewer than ten atoms. The optical permittivity is from r²SCAN in VASP.", "check_against_measurements": {"summary": "Barriers for holes were compared with 18 photoemission values from three groups, mostly of simple oxides on GaN. A change of insulator within one group's values was 0.63 eV off, against 1.03 eV for predicting no change, but among the metal oxides alone it was hardly better than predicting no change. Barriers for electrons failed the same check (1.6 eV off, no better than no change), and oxynitrides, the interface's own dipole and the other properties are unchecked.", "properties": {"barrier for holes": {"bar": "missed, with an error in a change of 0.63 eV, where 0.5 was allowed and predicting no change gives 1.03", "least_change_taken_as_resolved": "0.65 eV"}}, "failed": {"barrier for electrons": "an error in a change of 1.63 eV, against a bar of 0.50 and 1.60 for predicting no change"}}, "known_limit": "Against 12 measured cases on GaN and SiC, ten of this method's conduction edges were within about 0.8 eV, as often high as low. MgO's was about 3 eV too low, and that of an oxide of Al and Ti 1.5 eV too high. So a change in the barrier for electrons between insulators was no better than predicting none.", "caveats": ["By our own rule, a cell is partly crystallised if its cations' strongest Bragg peak is over half a perfect crystal's. Glassy ones have 0.15 to 0.4 of it, and some lie between.", "The hybrid's gaps of these glasses can miss those of real films by about 2 eV either way. Silica's is 9.9 eV against a measured 8.9 (Afanas'ev and Stesmans, 2000), and MgO's barriers on GaN are 2.3 eV for holes and 0.1 for electrons, against a measured 1.2 and 2.8 (Supardan and colleagues, 2019)."], "quench_ps": 13.8, "partly_crystallised": false, "density_g_cm3": 4.972, "optical_permittivity_zz": 3.233, "gap_ev": {"r2scan": 2.785, "hse06": 3.869, "dielectric_dependent_pbe0": 5.169, "dielectric_dependent_pbe0_with_vibrations": 4.766}, "cations": {"Ba": {"anions_around": 6.286, "median_bond_angstrom": 2.738}, "Ga": {"anions_around": 4.088, "median_bond_angstrom": 1.859}}, "largest_force_left_ev_angstrom": 0.037, "structure_from_learned_potential": {"lattice_angstrom": [[12.152, 0.0, 0.0], [0.0, 12.152, 0.0], [0.0, 0.0, 12.152]], "sites_fractional": [["O", 0.2254, 0.0971, 0.9843], ["O", 0.7528, 0.9056, 0.7292], ["O", 0.0766, 0.7608, 0.336], ["Ga", 0.7409, 0.646, 0.4801], ["O", 0.4452, 0.2838, 0.6958], ["Ga", 0.2397, 0.098, 0.1385], ["Ga", 0.4757, 0.4133, 0.7758], ["O", 0.4924, 0.3724, 0.9175], ["Ga", 0.7661, 0.6171, 0.2074], ["Ga", 0.7197, 0.4074, 0.1446], ["Ga", 0.2006, 0.9509, 0.9701], ["O", 0.3241, 0.9699, 0.7132], ["O", 0.7966, 0.3256, 0.0421], ["O", 0.5468, 0.6323, 0.9254], ["O", 0.8641, 0.1028, 0.6157], ["Ga", 0.4012, 0.0525, 0.3443], ["Ba", 0.8831, 0.4141, 0.4484], ["Ga", 0.989, 0.9916, 0.1219], ["O", 0.7227, 0.0187, 0.4754], ["Ga", 0.277, 0.2604, 0.2872], ["O", 0.702, 0.5474, 0.0764], ["Ba", 0.2559, 0.3249, 0.5971], ["Ba", 0.2537, 0.7964, 0.2049], ["Ga", 0.6983, 0.5468, 0.7171], ["O", 0.3452, 0.011, 0.2094], ["O", 0.4394, 0.7596, 0.3329], ["O", 0.5381, 0.9882, 0.347], ["O", 0.1072, 0.6177, 0.8065], ["Ga", 0.727, 0.1476, 0.5591], ["O", 0.0682, 0.5184, 0.2193], ["O", 0.6539, 0.7143, 0.2257], ["O", 0.0331, 0.7903, 0.5727], ["Ba", 0.4265, 0.668, 0.6803], ["O", 0.2361, 0.4783, 0.9867], ["O", 0.9509, 0.0163, 0.2678], ["O", 0.6112, 0.5795, 0.4294], ["Ga", 0.578, 0.7064, 0.3527], ["O", 0.3843, 0.1993, 0.3753], ["Ba", 0.6155, 0.2077, 0.9888], ["O", 0.9558, 0.0425, 0.802], ["O", 0.0949, 0.5679, 0.4322], ["Ba", 0.3024, 0.2711, 0.9195], ["O", 0.1558, 0.3768, 0.788], ["O", 0.4833, 0.0955, 0.8433], ["O", 0.3381, 0.4826, 0.7457], ["Ga", 0.7008, 0.6202, 0.9356], ["Ga", 0.0277, 0.1292, 0.3368], ["Ba", 0.8994, 0.8843, 0.4295], ["Ba", 0.462, 0.5158, 0.0825], ["O", 0.9653, 0.4881, 0.0002], ["O", 0.1262, 0.863, 0.8742], ["O", 0.7103, 0.2658, 0.4708], ["Ga", 0.7633, 0.965, 0.0132], ["O", 0.2712, 0.7265, 0.513], ["Ga", 0.6542, 0.8327, 0.8167], ["Ga", 0.4001, 0.9866, 0.5882], ["O", 0.6755, 0.7892, 0.4505], ["O", 0.498, 0.8333, 0.8136], ["Ga", 0.9264, 0.132, 0.918], ["Ga", 0.8042, 0.0455, 0.7541], ["O", 0.0508, 0.0842, 0.4784], ["O", 0.9827, 0.1304, 0.0543], ["Ga", 0.0349, 0.3013, 0.7518], ["Ga", 0.4148, 0.9625, 0.8365], ["Ga", 0.5283, 0.1585, 0.7108], ["Ba", 0.7458, 0.1389, 0.2833], ["O", 0.1566, 0.1599, 0.2607], ["O", 0.9055, 0.671, 0.1733], ["O", 0.6805, 0.152, 0.7058], ["O", 0.1391, 0.9541, 0.114], ["O", 0.4857, 0.858, 0.5523], ["Ga", 0.3716, 0.8171, 0.4517], ["O", 0.3226, 0.9656, 0.4535], ["Ba", 0.5475, 0.3643, 0.4023], ["O", 0.6634, 0.8634, 0.9629], ["Ga", 0.1691, 0.7217, 0.896], ["O", 0.3002, 0.2502, 0.139], ["O", 0.6831, 0.043, 0.1147], ["Ga", 0.9936, 0.1732, 0.5844], ["O", 0.9397, 0.2502, 0.3255], ["O", 0.5061, 0.0873, 0.5775], ["O", 0.8957, 0.9072, 0.0466], ["Ga", 0.8589, 0.408, 0.9287], ["Ga", 0.2135, 0.5111, 0.8339], ["O", 0.7562, 0.4865, 0.8474], ["O", 0.6945, 0.6887, 0.778], ["Ga", 0.9493, 0.6367, 0.0311], ["O", 0.2742, 0.5665, 0.2151], ["Ga", 0.1219, 0.7157, 0.4796], ["O", 0.6027, 0.3298, 0.1939], ["O", 0.3484, 0.9043, 0.9588], ["O", 0.9348, 0.2842, 0.8654], ["O", 0.7913, 0.4738, 0.26], ["O", 0.8595, 0.6515, 0.385], ["Ga", 0.991, 0.6401, 0.299], ["Ba", 0.9158, 0.7263, 0.7475], ["Ga", 0.1864, 0.5077, 0.3254], ["Ba", 0.0088, 0.3199, 0.1369], ["O", 0.8419, 0.6854, 0.9418], ["Ba", 0.1157, 0.9646, 0.6804], ["O", 0.312, 0.684, 0.8653], ["O", 0.2417, 0.3784, 0.3749], ["Ga", 0.6035, 0.9299, 0.4721], ["O", 0.7931, 0.5762, 0.6024], ["O", 0.1109, 0.18, 0.6876], ["O", 0.9746, 0.3236, 0.6122], ["Ga", 0.1721, 0.5533, 0.0989], ["Ba", 0.5367, 0.8899, 0.1454], ["O", 0.1062, 0.6801, 0.0383], ["O", 0.5642, 0.4946, 0.6832], ["Ga", 0.4344, 0.7412, 0.9393], ["O", 0.4089, 0.7256, 0.0848], ["O", 0.7773, 0.0856, 0.9078]]}, "structure_after_r2scan": {"lattice_angstrom": [[12.1, 0.59, 0.301], [0.59, 12.205, -0.215], [0.301, -0.215, 12.101]], "sites_fractional": [["O", 0.225, 0.1016, 0.9896], ["O", 0.7541, 0.8957, 0.7305], ["O", 0.0668, 0.7417, 0.3327], ["Ga", 0.7396, 0.6631, 0.4927], ["O", 0.4601, 0.264, 0.6772], ["Ga", 0.2762, 0.0924, 0.1315], ["Ga", 0.4798, 0.395, 0.76], ["O", 0.4886, 0.358, 0.9024], ["Ga", 0.744, 0.6269, 0.2197], ["Ga", 0.7041, 0.4241, 0.1496], ["Ga", 0.2039, 0.9541, 0.9667], ["O", 0.3206, 0.9979, 0.7398], ["O", 0.7843, 0.3291, 0.0482], ["O", 0.5419, 0.6339, 0.918], ["O", 0.9087, 0.0872, 0.5436], ["Ga", 0.3835, 0.0271, 0.3675], ["Ba", 0.9109, 0.4184, 0.4394], ["Ga", 0.9934, 0.992, 0.1222], ["O", 0.7196, 0.0509, 0.4432], ["Ga", 0.3149, 0.2512, 0.2735], ["O", 0.6915, 0.5639, 0.0831], ["Ba", 0.2596, 0.2944, 0.5599], ["Ba", 0.2505, 0.7924, 0.2134], ["Ga", 0.6997, 0.5357, 0.7124], ["O", 0.3385, 0.9915, 0.2279], ["O", 0.4134, 0.7489, 0.3516], ["O", 0.5192, 0.9411, 0.3777], ["O", 0.1155, 0.6204, 0.8034], ["Ga", 0.7659, 0.1584, 0.5396], ["O", 0.064, 0.511, 0.2202], ["O", 0.6491, 0.7428, 0.2635], ["O", 0.9969, 0.7896, 0.5672], ["Ba", 0.4307, 0.6565, 0.7028], ["O", 0.2193, 0.4588, 0.9804], ["O", 0.982, 0.0373, 0.2734], ["O", 0.6011, 0.6225, 0.4625], ["Ga", 0.5595, 0.7547, 0.3921], ["O", 0.3764, 0.1757, 0.3891], ["Ba", 0.5847, 0.2097, 0.0244], ["O", 0.9373, 0.0512, 0.7804], ["O", 0.1137, 0.5503, 0.4455], ["Ba", 0.3124, 0.2496, 0.8833], ["O", 0.1518, 0.3655, 0.7773], ["O", 0.5019, 0.0927, 0.8441], ["O", 0.3383, 0.4699, 0.7428], ["Ga", 0.6939, 0.6211, 0.9339], ["Ga", 0.0514, 0.1624, 0.3127], ["Ba", 0.8933, 0.8942, 0.413], ["Ba", 0.4489, 0.517, 0.0673], ["O", 0.9515, 0.4861, 0.9935], ["O", 0.135, 0.8684, 0.87], ["O", 0.741, 0.2839, 0.4669], ["Ga", 0.7594, 0.9663, 0.0242], ["O", 0.2262, 0.7418, 0.5399], ["Ga", 0.6558, 0.828, 0.8185], ["Ga", 0.3976, 0.9596, 0.6107], ["O", 0.6823, 0.8155, 0.4827], ["O", 0.501, 0.8341, 0.8149], ["Ga", 0.9105, 0.1313, 0.9125], ["Ga", 0.7896, 0.032, 0.765], ["O", 0.1028, 0.1954, 0.4477], ["O", 0.97, 0.1216, 0.045], ["Ga", 0.033, 0.2927, 0.7507], ["Ga", 0.4249, 0.9704, 0.8461], ["Ga", 0.5485, 0.1405, 0.7064], ["Ba", 0.775, 0.1707, 0.2618], ["O", 0.1803, 0.1879, 0.2273], ["O", 0.8833, 0.6668, 0.1716], ["O", 0.703, 0.1382, 0.6849], ["O", 0.1406, 0.9389, 0.1048], ["O", 0.4469, 0.816, 0.5744], ["Ga", 0.3373, 0.8039, 0.475], ["O", 0.3037, 0.9654, 0.4866], ["Ba", 0.5802, 0.4184, 0.4169], ["O", 0.6625, 0.8759, 0.963], ["Ga", 0.1618, 0.7225, 0.9014], ["O", 0.3739, 0.2075, 0.1323], ["O", 0.6767, 0.0479, 0.1338], ["Ga", 0.0104, 0.1831, 0.5683], ["O", 0.9502, 0.2744, 0.2771], ["O", 0.5243, 0.031, 0.6002], ["O", 0.891, 0.9075, 0.0719], ["Ga", 0.8472, 0.4043, 0.9349], ["Ga", 0.2047, 0.4937, 0.8274], ["O", 0.7525, 0.4845, 0.8473], ["O", 0.6909, 0.6818, 0.77], ["Ga", 0.931, 0.6365, 0.0251], ["O", 0.2618, 0.5704, 0.1974], ["Ga", 0.0985, 0.7013, 0.4808], ["O", 0.5807, 0.3628, 0.1953], ["O", 0.359, 0.9145, 0.9705], ["O", 0.9367, 0.2781, 0.8732], ["O", 0.7535, 0.4864, 0.2779], ["O", 0.8604, 0.6476, 0.3923], ["Ga", 0.9761, 0.64, 0.2856], ["Ba", 0.9129, 0.6952, 0.7311], ["Ga", 0.1919, 0.5051, 0.3158], ["Ba", 0.0393, 0.3106, 0.0923], ["O", 0.8268, 0.6893, 0.9357], ["Ba", 0.1109, 0.9473, 0.6739], ["O", 0.3113, 0.687, 0.8981], ["O", 0.2817, 0.3835, 0.3473], ["Ga", 0.6179, 0.9611, 0.4855], ["O", 0.7947, 0.5652, 0.5957], ["O", 0.1123, 0.1663, 0.6801], ["O", 0.9558, 0.3234, 0.6261], ["Ga", 0.1575, 0.5517, 0.0924], ["Ba", 0.5419, 0.8907, 0.1555], ["O", 0.0828, 0.6757, 0.0336], ["O", 0.5745, 0.4746, 0.6767], ["Ga", 0.4309, 0.7544, 0.9525], ["O", 0.4247, 0.7353, 0.0995], ["O", 0.7656, 0.083, 0.9168]]}, "run_times": ["r²SCAN and HSE06 on the channel's crystal in our DFT code (4 atoms): 11 s on 16 vCPUs (Intel Xeon).", "melt, quench and vibrations of the glass with PET-MAD, 6 runs (113 atoms): 2,467 to 2,678 s each on 4 vCPUs (AMD EPYC).", "r²SCAN relaxation of the glass in our DFT code, 6 runs (113 atoms): 236 to 598 s each on 16 vCPUs (AMD EPYC, Intel Xeon).", "levels of the glass in our DFT code, once with HSE06 and twice with dielectric-dependent PBE0, 6 runs (113 atoms): 511 to 1,018 s each on 16 vCPUs (AMD EPYC, Intel Xeon).", "melt and quench of the insulator on the channel with PET-MAD, 10 runs (297 atoms): 653 to 1,509 s each on 16 vCPUs (AMD EPYC).", "r²SCAN relaxation of the stack in our DFT code, 10 runs (387 atoms): 439 to 1,197 s each on 16 vCPUs (Intel Xeon)."]}